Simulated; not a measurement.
{"formula": "Ti3PdC", "space_group": "Cmcm", "property": "electric field gradients and quadrupole couplings", "method": {"name": "r²SCAN", "program": "our DFT code", "known_error": "In our tests on 74 crystals, 83 quadrupole couplings of various elements lay typically 10% from the measured ones, and within 25% four times in five, though small ones can be far off."}, "notes": ["The gradients are for atoms at rest. Vzz is the tensor's principal value of largest size. A coupling is the size of eQVzz/h, for the isotope's tabulated quadrupole moment Q (Stone, IAEA, INDC(NDS)-0833, 2021). A site's number counts its element's sites in the structure's order.", "The gradient at Pd is what is left of large parts that cancel. In our repeats of gradients over 0.3 × 10²¹ V/m² that passed our other checks, our DFT code's and VASP's sizes differed by over a quarter at 3 of 36 sites of Pd and 12 of 55 of Pt."], "caution": "Some of these results are doubtful; see the notes after them.", "values": {"sites": {"Ti1": {"Vzz_1e21_V_per_m2": -6.61, "asymmetry": 0.52, "Vzz_axis": "along c", "isotope": "49Ti", "quadrupole_coupling_size_MHz": 39.5, "highest_NQR_line_MHz": 8.23}, "Ti2": {"Vzz_1e21_V_per_m2": 4.11, "asymmetry": 0.18, "Vzz_axis": "at 83° to its shortest bond (to C)", "isotope": "49Ti", "quadrupole_coupling_size_MHz": 24.6, "highest_NQR_line_MHz": 5.25}, "Pd": {"Vzz_1e21_V_per_m2": 5.56, "asymmetry": 0.41, "isotope": "105Pd", "quadrupole_coupling_size_MHz": 88.7, "highest_NQR_line_MHz": 25.8}, "C": {"Vzz_1e21_V_per_m2": 0.36, "asymmetry": 0.07}}}, "structure": {"cell": {"a": 3.05, "b": 11.146, "c": 8.324}, "sites": [["Ti", "4c", 0, 0.0493, 0.25], ["Ti", "8f", 0, 0.3773, 0.0557], ["Pd", "4c", 0, 0.7465, 0.25], ["C", "4a", 0, 0, 0]], "relaxed_in": "r²SCAN", "starting_structure": "a calculated one from the Alexandria database"}, "ground_state": {"method": "r²SCAN", "program": "our DFT code", "energy_above_hull_meV_per_atom": 13, "magnetic_order": "none"}, "notes_on_the_results": {"notes": ["At Pd and C, a coarser mesh of k-points may change the gradient by up to a quarter, or by 0.04 × 10²¹ V/m² where it is small."]}, "run_times": {"this_property": ["Our DFT code, r²SCAN single point with electric field gradients, 2 runs (10 atoms): 13 s (1,470 k-points) and 25 s (2,880 k-points) on 16 vCPUs (AMD EPYC)."]}}